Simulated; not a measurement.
{"formula": "LiP5", "space_group": "Pna2_1", "property": "lattice thermal conductivity", "of": {"temperature_K": 300}, "method": {"name": "the phonons' Boltzmann equation with three-phonon, four-phonon and isotope scattering, and wave-like tunnelling between branches, on forces from r²SCAN", "program": "The DFT code, phono3py 4.13 and FourPhonon 1.3, with our own scripts for the force constants", "known_error": "In our tests near 300 K, some in PBEsol, crystals that were too anharmonic for this method or had imaginary modes came out at 0.3 to 4 times the measured value."}, "notes": ["An element's sites are numbered in the order in which the structure lists them.", "Wavevectors q are in the reciprocal axes of the conventional cell.", "The remaining notes are on the crystal's structure and ground state.", "The gap in r²SCAN is typically 20 to 30% too narrow, by our tests."], "caution": "Some of these results are doubtful; see the notes after them.", "values": {"conductivity_W_per_m_K": null}, "structure": {"cell": {"a": 10.52, "b": 6.689, "c": 6.588}, "sites": [["Li", "4a", 0.0781, 0.0373, 0], ["P", "4a", 0.0854, 0.5836, 0.3738], ["P", "4a", 0.0927, 0.5953, 0.858], ["P", "4a", 0.1304, 0.1105, 0.6306], ["P", "4a", 0.1915, 0.4459, 0.1154], ["P", "4a", 0.1919, 0.4214, 0.6154]], "relaxed_in": "r²SCAN", "starting_structure": "a measured one from the Crystallography Open Database"}, "ground_state": {"method": "r²SCAN", "program": "dft", "energy_above_hull_meV_per_atom": 13, "magnetic_order": "none"}, "notes_on_the_results": {"notes": ["The conductivity isn't settled, since at 300 K the calculated widths of its phonons are on average 15.5% of their frequencies, counting none as over 100%, and we trust this perturbation theory only up to 8%. Without four-phonon scattering, whose calculated rates are unsure once they are so high, the mean width would be 4.8%. The fitted force constants give no imaginary phonon.", "The solution itself came to 0.71 W/(m K), as a mean over directions. That and the figures below may be far off, and count as no values. In our tests, crystals that were too anharmonic mostly came out at 0.4 to 0.9 times their measured conductivities, but CuI at 4 times. The force constants were fitted to the forces in 70 randomly displaced supercells, with Born charges found by perturbation theory with r²SCAN.", "By direction, the solution came to 0.72 W/(m K) along a, 0.44 along b and 0.96 along c.", "The heat capacity is 1.80 MJ/(m³ K). In displacements as large as classical thermal motion's, the cubic forces are 16% of the harmonic ones. The strongest bonds set that figure, which says little of a loosely held atom. Over all the modes, most of which carry little heat, the phonons' widths are on average 15.5% of their frequencies, and would be 4.8% without four-phonon scattering. Four-phonon collisions make 48% of the scattering of those that carry the heat.", "Half of the heat is carried by phonons below 110 cm⁻¹, and nine tenths below 431, in a spectrum that reaches 493 and whose widest gap runs from 300 to 353. Half is carried by free paths of over 1.5 nm, in modes that hold 2.3% of the heat capacity. Half is carried by phonons that are faster than 1.9 km/s, and half by those that live longer than 1.1 ps. These medians follow whichever modes still carry the heat, so more scattering can raise them. Those figures are of the mean over directions. In the worst one, half of the heat is carried by modes that hold 0.11% of the heat capacity, and the carriers' velocities have a median component that way of 2.1 km/s, and their lifetimes a median of 2.3 ps. In the best, those are 3.3%, 1.4 km/s and 0.97 ps.", "By frequency, in steps of 50 cm⁻¹ from zero, the shares of the heat are 39, 10, 8, 16, 9, 3, 0, 1, 6 and 7%. By branch, counted from the lowest at each wavevector, the first 6 carry 15, 22, 7, 2, 1 and 1%, and the other 66 together 52%.", "These are the 8 modes with the largest shares of the heat on this mesh of 245 wavevectors, each with its number of equivalent wavevectors, its frequency, speed and lifetime, and their joint share: branch 2 at q = (0, 0, 1/7), ×2, 28 cm⁻¹, 3.9 km/s, 7.4 ps, 4.8%; branch 2 at q = (1/5, 1/7, 0), ×4, 31 cm⁻¹, 3.1 km/s, 6.6 ps, 4.4%; branch 1 at q = (1/5, 0, 0), ×2, 15 cm⁻¹, 2.3 km/s, 19 ps, 3.7%; branch 2 at q = (1/5, 0, 0), ×2, 25 cm⁻¹, 3.8 km/s, 6.7 ps, 3.4%; branch 1 at q = (1/5, 1/7, 0), ×4, 30 cm⁻¹, 3.0 km/s, 5.0 ps, 3.1%; branch 2 at q = (0, 1/7, 0), ×2, 19 cm⁻¹, 2.7 km/s, 9.5 ps, 2.9%; branch 2 at q = (1/5, 1/7, 1/7), ×8, 43 cm⁻¹, 3.0 km/s, 2.5 ps, 2.8%; branch 1 at q = (0, 1/7, 0), ×2, 18 cm⁻¹, 2.5 km/s, 10 ps, 2.6%. The modes nearest Γ also stand for the longer waves that the mesh misses, so their shares, and those of the lowest frequencies, depend on the mesh. The four-phonon rates are sampled at random, so the lifetime and share of a mode that is scattered mostly that way can be far off.", "It would be 85% higher without four-phonon scattering, the same with one isotope of each element, and the same by relaxation times, which treat every collision as resisting the flow. Tunnelling between modes gives 53% of it, or 0.37 W/(m K), which is left out of the shares of the heat above. Our own correction for the longest sound waves, which phono3py's mesh samples poorly, gives 6% of the conductivity. In grains of 100 nm, whose walls scatter every phonon, it is 0.68 W/(m K), or 96% as much. That includes 0.37 W/(m K) of tunnelling, which was calculated again with the walls' scattering added to the modes' widths. Of the heat in those grains, tunnelling aside, half is carried below 136 cm⁻¹ and nine tenths below 440, and the lowest three branches carry 40%. With tunnelling, the conductivity within such a grain is 0.68 W/(m K) along a, 0.42 along b and 0.94 along c. Tunnelling isn't calculated again for the mean values without four-phonon scattering and with one isotope of each element, but is held at 0.37 W/(m K).", "By the fitted force constants, the lowest optical mode at Γ is 53 cm⁻¹, with 56% of its kinetic energy on P (19% on P2 and 15% on P4) and 44% on Li; and the lowest mode of the waves that double the cell, at q = (1/2, 0, 0), is 37 cm⁻¹, moving the atoms mostly along b, with 92% of its kinetic energy on P (21% on P3 and 20% on P5). Under 40 cm⁻¹ the fit can be off by tens of cm⁻¹, and can hide a weak instability. A mode can be low because its atoms are heavy, so these shares needn't show which atom is held most loosely.", "At 300 K its phonons are strongly damped. Heat then also shifts their frequencies, which is left out, and can change the value by a third or more.", "A separate calculation of its harmonic spectrum, by frozen waves, found no imaginary mode at its own wavevectors."]}, "run_times": {"this_property": ["Drawing of randomly displaced supercells: 3 s on 4 vCPUs (AMD EPYC).", "r²SCAN single point, 74 runs: from 7 s (96 atoms, 4 k-points) to 39 s (120 atoms, 12 k-points) on 16 vCPUs (AMD EPYC), summing to 18 min.", "r²SCAN DFPT permittivity and Born charges with their ground state (24 atoms, 36 k-points, further k-points of its own for the field's response): 72 s on 16 vCPUs (AMD EPYC).", "phono3py and FourPhonon, phonon Boltzmann transport with three-phonon scattering and randomly sampled four-phonon processes, after a fit of force constants to given forces (24 atoms, 245 three-phonon q-points): 6.6 min on 16 vCPUs (AMD EPYC).", "Together these used 6.9 vCPU-hours."]}}